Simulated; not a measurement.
{"formula": "HfRhZnAl", "space_group": "F-43m", "property": "Bader charges", "method": {"name": "r²SCAN, with Bader's analysis of the density", "program": "our DFT code", "known_error": "In our tests on over 100 crystals, our DFT code's and VASP's mean charges of an element differed by 0.01 e in the median, and by about 0.3 e at most, in perchlorates, where our DFT code's match a calculation with all the electrons."}, "notes": ["A Bader charge is not an oxidation state: in a salt it's usually smaller, and in an alloy it also counts how the atoms share the space.", "Our own script averages the atoms' charges, and gives any maximum of the density on a bond between two like atoms of a non-metal or metalloid to those atoms.", "Electrons between the atoms, as in an electride, count as an atom's unless the density has a maximum there.", "The values leave out spin–orbit coupling."], "structure": {"cell": {"a": 6.292}, "sites": [["Hf", "4a", 0, 0, 0], ["Rh", "4c", 0.25, 0.25, 0.25], ["Zn", "4d", 0.75, 0.75, 0.75], ["Al", "4b", 0.5, 0.5, 0.5]], "relaxed_in": "r²SCAN", "starting_structure": "a calculated one from the Alexandria database"}, "values": {"mean_charges_e": {"Hf": 1.52, "Rh": -2.27, "Zn": -0.51, "Al": 1.27}, "mean_basin_volumes_Å3": {"Hf": 13.3, "Rh": 24.0, "Zn": 15.5, "Al": 9.4}}, "ground_state": {"method": "r²SCAN", "program": "our DFT code", "energy_above_hull_meV_per_atom": 79, "magnetic_order": "none"}, "run_times": {"this_property": ["Our DFT code, r²SCAN single point with Bader charges (4 atoms, 15×15×15 k-mesh): 26 s on 4 vCPUs (Intel Xeon)."]}}